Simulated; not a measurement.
{"title": "On ScF₃(100) at its sixfold site, one Sc atom takes 3 Br in exchange for the surface's halide", "sort": "ligand exchange", "process": "A model of a step in thermal atomic layer etching. Materials and reagents are varied systematically, so this pair needn't be a known or workable etch.", "surface": "ScF₃(100) at its sixfold site. The reacting atom is one of the top Sc atoms, chosen for its bonds to F. It starts with 6 F as neighbours, of which 1 F is terminal.", "notation": "Each energy is that of its equation's right side less the left, so it's negative where energy is released. What isn't in square brackets is a gas.", "series": [{"series": "On fluorides and fluorinated surfaces, a metal atom takes 3 Br in exchange for the surface's halide", "what_changes": "the surface", "here": "ScF₃(100) at its sixfold site"}, {"series": "On ScF₃(100) at its sixfold site, one Sc atom takes 3 of an anionic ligand in exchange for the surface's halide", "what_changes": "the ligand", "here": "Br"}, {"series": "On ScF₃(100) at its sixfold site, one Sc atom takes one Br after another", "what_changes": "their number", "here": 3}, {"series": "On fluorides and fluorinated surfaces, a metal atom takes as many Br as its valence", "what_changes": "the surface", "here": "ScF₃(100) at its sixfold site"}], "method": {"slab": "The slab was cut from the crystal, at r²SCAN+rVV10's lattice, as a stoichiometric and nonpolar one whose ending the learned potential PET-MAD chose. Both its sides were relaxed in r²SCAN+rVV10 before its lowest atoms were held. For this record DFT relaxed all but the 35 held atoms of the slab's 120 (Sc₃₀F₉₀), in a periodic cell of 12.72 by 12.72 Å at 90° (1.62 nm²) that is 32.5 Å high.", "dft": "Plane-wave PAW DFT in our DFT code, with a cutoff of 570 eV (around which the plane waves fade out), the Γ point alone, Gaussian smearing of 0.02 eV and a dipole correction. Each gas is one molecule in a box, at the same cutoff. Structures were converged on r²SCAN+rVV10's own forces, to 0.03 eV/Å unless a doubt says otherwise, by our optimiser, in which a learned potential only chooses the next point. Each energy is then a single point with a search for lower electronic states, magnetic ones included. The values in HSE06-D3(BJ), rev-vdW-DF2, RPBE and ωB97M-V are such single points on r²SCAN+rVV10's structures, and not those methods' own minima or saddles. RPBE has no dispersion term, so can put a state that dispersion binds, as it does a large adsorbed molecule, far too high.", "search": "Each changed surface was searched with the potential PET-MAD-S 1.6, learned from r²SCAN without spin, with D3(BJ) added, in 480 to 672 relaxations from random starts, short hot dynamics, ligands placed anew and hops of anions. Only forms in which every ligand is whole and bonded to the reacting atom, and no other metal atom has moved by over 1.6 Å, were counted. Those counts include a deeper search, from new starts and with more moves of anions, for the surface with 2 Br on its Sc atom and 2 F fewer, the surface with 3 Br on its Sc atom and 3 F fewer and the surface without its Sc atom and 3 F. The vacancy was also searched without the limit on moves, which gained 0.1 eV at most. Molecules' shapes and spins were searched with the learned potential OrbMol-v2. DFT relaxed the lowest one or few of each, and its own lowest is given. A lower form may exist.", "crystal": "The bulk crystal is ScF₃ in the space group Pm-3m, relaxed in r²SCAN+rVV10, with a 5×5×5 mesh of k-points."}, "known_errors": ["This sort missed our check against the temperatures at which chlorosilanes and TiCl₄ begin to etch fluoride powders, which tests only an order. Over 17 cases, the energy of an atom's whole removal from one flat face in r²SCAN+rVV10 put 28 of 38 like pairs (74%) in the measured order, where the mark was 75% and chance gives 50%. Those cases rest on seven slabs, and no other ligand or sort of surface was tested.", "A search with twice the effort and another seed led DFT to a form of one of the changed surfaces over 0.1 eV lower in 11 of 46 repeated cases (by up to 1.33 eV). Those repeats were made without any deeper search. On halides, slabs with 1.5 to 2.1 times the atoms changed 12 cases' energies by 0.076 eV on average (2.1% of their mean size), and by at most 0.22. VASP, on the same structures and where it found the same total moments, changed 26 cases' energies by 0.035 eV on average (1.3% of their mean size), and by at most 0.18. A finer k-mesh changed 24 cases' energies by 0.007 eV on average (0.2% of their mean size), and by at most 0.08.", "With two or more ligands on the atom, one search alone can miss a far lower form. ", "Molecules and crystals passed our check of the changes between like cases, against measured or tabulated enthalpies, which include the vibrations that these energies lack. r²SCAN+rVV10's mean errors, with their shares of the enthalpies' mean size, were 0.17 eV (5%) for 19 sublimations of halides, 0.10 eV (9%) for 13 gaseous dimers and adducts, 0.31 eV (33%) for 9 gas reactions that each exchange two to four F for Cl (half of it from InF₃ alone) and 0.33 eV (35%) for 4 reactions that form gaseous acetylacetonates. In the first two groups its values mostly lie above the enthalpies. On r²SCAN+rVV10's structures the four shares were 4, 8, 50 and 52% in HSE06-D3(BJ); 11, 10, 39 and 46% in rev-vdW-DF2; 43, 42, 41 and 53% in RPBE; 4, 5, 35 and 24% in ωB97M-V.", "Energies are electronic ones, extrapolated to no smearing, with no zero-point, thermal or entropy terms and no spin–orbit coupling. They hold for this slab and coverage, and the slab's size wasn't varied for this case.", "These are differences between minima. No barrier was calculated, nor any decomposition of the ligands, and each gas is the one written molecule, though some would condense or form larger ones."], "doubts": ["Some of these results are doubtful; see the notes after them."], "values": [{"quantity": "energy to take up the last ligand from its acid", "definition": "[the surface with 2 Br on its Sc atom and 2 F fewer] + HBr → [the surface with 3 Br on its Sc atom and 3 F fewer] + HF", "eV": {"r²SCAN+rVV10": 0.65, "HSE06-D3(BJ)": 0.67, "rev-vdW-DF2": 0.82, "RPBE": 1.28, "ωB97M-V": 0.67}, "agreement": "The 4 methods with dispersion agree on the sign, and span 0.17 eV, or 26% of r²SCAN+rVV10's value. RPBE, without dispersion, has the same sign as r²SCAN+rVV10."}, {"quantity": "energy for the atom to leave with its ligands", "definition": "[the surface with 3 Br on its Sc atom and 3 F fewer] → [the surface without its Sc atom and 3 F] + ScBr₃", "eV": {"r²SCAN+rVV10": 4.27, "HSE06-D3(BJ)": 4.58, "rev-vdW-DF2": 3.72, "RPBE": 2.42, "ωB97M-V": 4.38}, "agreement": "The 4 methods with dispersion agree on the sign, and span 0.86 eV, or 20% of r²SCAN+rVV10's value. RPBE, without dispersion, has the same sign as r²SCAN+rVV10."}, {"quantity": "energy for the atom to leave as its plain halide", "definition": "[the starting surface] → [the surface without its Sc atom and 3 F] + ScF₃", "eV": {"r²SCAN+rVV10": 4.58, "HSE06-D3(BJ)": 5.08, "rev-vdW-DF2": 4.35, "RPBE": 4.2, "ωB97M-V": 4.59}, "agreement": "The 4 methods with dispersion agree on the sign, and span 0.73 eV, or 16% of r²SCAN+rVV10's value. RPBE, without dispersion, has the same sign as r²SCAN+rVV10."}, {"quantity": "energy of the whole removal from this site", "definition": "[the starting surface] + 3 HBr → [the surface without its Sc atom and 3 F] + ScBr₃ + 3 HF", "eV": {"r²SCAN+rVV10": 4.86, "HSE06-D3(BJ)": 5.17, "rev-vdW-DF2": 4.81, "RPBE": 4.64, "ωB97M-V": 4.94}, "agreement": "The 4 methods with dispersion agree on the sign, and span 0.36 eV, or 7% of r²SCAN+rVV10's value. RPBE, without dispersion, has the same sign as r²SCAN+rVV10."}, {"quantity": "energy of the whole removal from the bulk crystal", "definition": "[one Sc atom's share of the bulk crystal] + 3 HBr → ScBr₃ + 3 HF", "eV": {"r²SCAN+rVV10": 4.05, "HSE06-D3(BJ)": 3.79, "rev-vdW-DF2": 3.74, "RPBE": 2.92, "ωB97M-V": 4.14}, "agreement": "The 4 methods with dispersion agree on the sign, and span 0.40 eV, or 10% of r²SCAN+rVV10's value. RPBE, without dispersion, has the same sign as r²SCAN+rVV10."}, {"quantity": "energy to take up the last ligand from another reagent", "definition": "[the surface with 2 Br on its Sc atom and 2 F fewer] + SiBr₄ → [the surface with 3 Br on its Sc atom and 3 F fewer] + SiFBr₃", "eV": {"r²SCAN+rVV10": 0.1, "HSE06-D3(BJ)": 0.27, "rev-vdW-DF2": 0.34, "RPBE": 0.83, "ωB97M-V": 0.13}, "agreement": "The 4 methods with dispersion agree on the sign, and span 0.24 eV. RPBE, without dispersion, has the same sign as r²SCAN+rVV10."}, {"quantity": "energy of the whole removal from this site by that reagent", "definition": "[the starting surface] + 3 SiBr₄ → [the surface without its Sc atom and 3 F] + ScBr₃ + 3 SiFBr₃", "eV": {"r²SCAN+rVV10": 3.21, "HSE06-D3(BJ)": 3.95, "rev-vdW-DF2": 3.37, "RPBE": 3.27, "ωB97M-V": 3.34}, "agreement": "The 4 methods with dispersion agree on the sign, and span 0.74 eV, or 23% of r²SCAN+rVV10's value. RPBE, without dispersion, has the same sign as r²SCAN+rVV10."}], "notes": ["In the search for the surface with 3 Br on its Sc atom and 3 F fewer, the learned potential met a form 0.67 eV below its own lowest, in which a ligand was no longer bonded to the reacting atom, and which DFT didn't calculate. That form was passed over, so the state may be metastable."], "states": {"about": "All of these are r²SCAN+rVV10's, unless a key names another method. An atom's number is its place in the cell, and a bonded neighbour is any atom within about 1.3 times the sum of the covalent radii. A slab's gap and edges are those of the whole thin slab at its k-points, surface states and underside included, so they aren't the material's own. Where a molecule has no bound empty level, its LUMO is a state of its box. The dipole is the whole cell's, and is positive where its positive end is on top. Numbers differ from state to state. Positions are those of the reacting atom, its ligands and their bonded neighbours, or of the atoms around a vacancy, with the vacuum along +z.", "each": [{"state": "the starting surface", "formula": "Sc₃₀F₉₀", "bonded_neighbours_Å": {"Sc30": "F115 1.83, F93 2.07, F106 2.07, F110 2.07, F92 2.07, F90 2.15"}, "bonds_that_tie_it_to_the_surface_Å": {"Sc30": [2.07, 2.07, 2.07, 2.07, 2.15]}, "bader_charges_e": {"Sc30": 2.25}, "gap_eV": {"r²SCAN+rVV10": 5.96, "HSE06-D3(BJ)": 7.66}, "band_edges_from_the_vacuum_eV": {"r²SCAN+rVV10": {"highest_filled": -10.08, "lowest_empty": -4.12}, "HSE06-D3(BJ)": {"highest_filled": -11.18, "lowest_empty": -3.52}}, "dipole_e_Å": 0.01, "positions_Å": "Sc30 0.02 -0.01 16.37; F90 0.09 -0.13 14.22; F92 -1.93 0.63 16.08; F93 -0.62 -1.97 16.28; F106 1.97 -0.67 16.30; F110 0.68 1.93 16.11; F115 -0.08 0.12 18.19"}, {"state": "the surface with 2 Br on its Sc atom and 2 F fewer", "formula": "Sc₃₀Br₂F₈₈", "other_starts_relaxed_by_dft_lie_higher_by_eV": [0.09, 0.29, 0.36], "bonded_neighbours_Å": {"Sc30": "F109 2.01, F90 2.02, F105 2.03, F92 2.04, Br119 2.68, Br120 2.68"}, "bonds_that_tie_it_to_the_surface_Å": {"Sc30": [2.01, 2.02, 2.03, 2.04]}, "ligands'_bonds_to_metal_atoms_Å": ["Br: Br119–Sc29 2.77, Br119–Sc30 2.68", "Br: Br120–Sc21 2.79, Br120–Sc30 2.68"], "rise_from_its_starting_place_Å": -0.27, "bader_charges_e": {"Sc30": 2.18, "Br119": -0.67, "Br120": -0.69, "sum over the ligands": -1.36}, "gap_eV": {"r²SCAN+rVV10": 4.36, "HSE06-D3(BJ)": 5.55}, "dipole_e_Å": 0.39}, {"state": "the surface with 3 Br on its Sc atom and 3 F fewer", "formula": "Sc₃₀Br₃F₈₇", "other_starts_relaxed_by_dft_lie_higher_by_eV": [0.08, 0.13, 0.13], "bonded_neighbours_Å": {"Sc30": "F112 1.99, F90 2.02, F104 2.02, Br118 2.64, Br119 2.71, Br120 2.73"}, "bonds_that_tie_it_to_the_surface_Å": {"Sc30": [1.99, 2.02, 2.02]}, "ligands'_bonds_to_metal_atoms_Å": ["Br: Br118–Sc23 2.69, Br118–Sc30 2.64", "Br: Br119–Sc29 2.74, Br119–Sc30 2.71", "Br: Br120–Sc21 2.73, Br120–Sc30 2.73"], "rise_from_its_starting_place_Å": -0.2, "bader_charges_e": {"Sc30": 2.13, "Br118": -0.67, "Br119": -0.69, "Br120": -0.67, "sum over the ligands": -2.03}, "gap_eV": {"r²SCAN+rVV10": 3.86, "HSE06-D3(BJ)": 5.02}, "band_edges_from_the_vacuum_eV": {"r²SCAN+rVV10": {"highest_filled": -7.48, "lowest_empty": -3.62}, "HSE06-D3(BJ)": {"highest_filled": -8.02, "lowest_empty": -3.0}}, "dipole_e_Å": 0.61, "positions_Å": "Sc21 -1.26 -3.74 15.92; Sc23 -4.46 1.58 15.80; Sc29 1.53 4.38 15.88; Sc30 -0.10 -0.34 16.17; F90 0.00 0.35 14.27; F104 1.87 -0.80 16.12; F112 -0.70 -1.92 15.13; Br118 -2.41 0.47 17.14; Br119 0.84 2.03 17.12; Br120 -0.29 -2.32 18.04"}, {"state": "HBr", "formula": "HBr", "bonded_neighbours_Å": {"H1": "Br2 1.42"}, "bader_charges_e": {"H1": 0.13, "Br2": -0.13}}, {"state": "HF", "formula": "HF", "bonded_neighbours_Å": {"H1": "F2 0.92"}, "bader_charges_e": {"H1": 0.72, "F2": -0.72}}, {"state": "the surface without its Sc atom and 3 F", "formula": "Sc₂₉F₈₇", "other_starts_relaxed_by_dft_lie_higher_by_eV": [0.13, 0.51, 0.78], "bonded_neighbours_Å": {"F88": "Sc20 1.85", "F90": "Sc23 2.02, Sc24 2.17", "F111": "Sc27 1.95, Sc17 2.05", "Sc27": "F111 1.95, F102 2.03, F103 2.04, F97 2.08, F108 2.09, F96 2.12", "Sc21": "F63 1.96, F104 2.03, F92 2.07, F105 2.10, F107 2.10, F91 2.10", "Sc28": "F110 1.83, F106 2.11, F83 2.11, F103 2.11, F99 2.13, F104 2.16", "Sc24": "F72 1.96, F108 2.04, F98 2.06, F91 2.09, F97 2.09, F90 2.17", "Sc17": "F51 1.96, F81 2.00, F82 2.02, F80 2.03, F73 2.05, F111 2.05"}, "gap_eV": {"r²SCAN+rVV10": 5.52, "HSE06-D3(BJ)": 7.12}, "dipole_e_Å": 1.14, "positions_Å": "Sc17 3.83 -1.26 11.92; Sc21 11.31 -4.97 15.66; Sc24 7.96 -2.74 15.91; Sc27 4.99 -1.30 15.62; Sc28 2.59 -4.58 16.35; F88 0.06 -0.02 14.17; F90 8.70 -0.74 16.27; F111 3.99 -1.08 13.96"}, {"state": "ScBr₃", "formula": "ScBr₃", "bonded_neighbours_Å": {"Sc1": "Br3 2.42, Br4 2.42, Br2 2.42"}, "bader_charges_e": {"Sc1": 1.89, "Br2": -0.63, "Br3": -0.63, "Br4": -0.63}, "homo_lumo_gap_eV": {"r²SCAN+rVV10": 3.64, "HSE06-D3(BJ)": 4.53}, "positions_Å": "Sc1 8.56 7.75 8.11; Br2 9.81 6.92 6.21; Br3 6.20 7.26 8.32; Br4 9.67 9.08 9.80"}, {"state": "ScF₃", "formula": "ScF₃", "bonded_neighbours_Å": {"Sc1": "F3 1.84, F4 1.84, F2 1.84"}, "bader_charges_e": {"Sc1": 2.16, "F4": -0.72}}, {"state": "SiBr₄", "formula": "SiBr₄", "bonded_neighbours_Å": {"Si1": "Br4 2.19, Br3 2.19, Br5 2.19, Br2 2.19"}, "bader_charges_e": {"Si1": 2.72, "Br5": -0.68}}, {"state": "SiFBr₃", "formula": "SiBr₃F", "bonded_neighbours_Å": {"Si1": "F2 1.58, Br3 2.18, Br4 2.18, Br5 2.18"}, "bader_charges_e": {"Si1": 2.94, "F2": -0.86, "Br5": -0.69}}]}, "notes_on_the_results": {"doubts": ["In the surface without its Sc atom and 3 F, 3 atoms that lay over 6 Å from the site have moved by over 0.9 Å, so its energy includes a wider rearrangement, and may depend on the cell.", "Against the bulk crystal the vacancy costs 0.81 eV in r²SCAN+rVV10 but 1.38 in HSE06-D3(BJ), so its form may be peculiar to the former."]}, "run_times": ["r²SCAN+rVV10 relaxation in our DFT code, with the learned potential PET-MAD choosing the steps, 19 runs (116 to 120 atoms): 50 to 153 s each on 16 vCPUs (AMD EPYC, Intel Xeon).", "r²SCAN+rVV10 single point in our DFT code, with a search for lower electronic states, 19 runs (116 to 120 atoms): 88 to 354 s each on 16 vCPUs (AMD EPYC, Intel Xeon).", "search for low forms with the learned potential PET-MAD and D3(BJ), 9 runs (116 to 120 atoms): 1,078 to 8,216 s each on 16 vCPUs (AMD EPYC, Intel Xeon).", "search for low forms with the learned potential PET-MAD and D3(BJ) (120 atoms): 2,358 s on 32 vCPUs (AMD EPYC).", "rev-vdW-DF2 single point in our DFT code, with a search for lower electronic states, 5 runs (116 to 120 atoms): 53 to 144 s each on 16 vCPUs (AMD EPYC, AMD EPYC 9755, Intel Xeon).", "RPBE single point in our DFT code, with a search for lower electronic states, 5 runs (116 to 120 atoms): 38 to 118 s each on 16 vCPUs (AMD EPYC, Intel Xeon, Intel Xeon 6975P-C).", "HSE06-D3(BJ) single point in our DFT code, with a search for lower electronic states, 3 runs (120 atoms): 20 to 29 s each on one H100.", "ωB97M-V single point in our DFT code, with a search for lower electronic states, 2 runs (116 to 120 atoms): 48 to 54 s each on one H200.", "ωB97M-V single point in our DFT code, with a search for lower electronic states, 2 runs (120 atoms): 58 s each on one H100.", "search for a molecule's low forms with the learned potential OrbMol-v2, 6 runs (2 to 5 atoms): 9 to 16 s each on 8 vCPUs (AMD EPYC, Intel Xeon).", "r²SCAN+rVV10 relaxation of a molecule in our DFT code, with the learned potential OrbMol-v2 choosing the steps, 6 runs (2 to 5 atoms): 12 to 17 s each on 16 vCPUs (AMD EPYC).", "r²SCAN+rVV10 single point of a molecule in our DFT code, with a search for lower electronic states, 6 runs (2 to 5 atoms): 32 to 76 s each on 8 vCPUs (AMD EPYC, Intel Xeon).", "rev-vdW-DF2 single point of a molecule in our DFT code, with a search for lower electronic states, 6 runs (2 to 5 atoms): 18 to 54 s each on 8 vCPUs (AMD EPYC, Intel Xeon).", "RPBE single point of a molecule in our DFT code, with a search for lower electronic states, 6 runs (2 to 5 atoms): 9 to 21 s each on 8 vCPUs (AMD EPYC, Intel Xeon).", "HSE06-D3(BJ) single point of a molecule in our DFT code, with a search for lower electronic states, 3 runs (2 to 4 atoms): 19 to 24 s each on 8 vCPUs (AMD EPYC).", "ωB97M-V single point of a molecule in our DFT code, with a search for lower electronic states, 3 runs (2 to 4 atoms): 59 to 66 s each on 8 vCPUs (AMD EPYC).", "HSE06-D3(BJ) single point in our DFT code, with a search for lower electronic states (116 atoms): 19 s on one H200.", "HSE06-D3(BJ) single point of a molecule in our DFT code, with a search for lower electronic states (4 atoms): 33 s on 16 vCPUs (Intel Xeon).", "ωB97M-V single point of a molecule in our DFT code, with a search for lower electronic states (4 atoms): 135 s on 16 vCPUs (Intel Xeon).", "HSE06-D3(BJ) single point in our DFT code, with a search for lower electronic states (116 atoms): 559 s on 16 vCPUs (Intel Xeon).", "ωB97M-V single point in our DFT code, with a search for lower electronic states (116 atoms): 2,511 s on 16 vCPUs (Intel Xeon).", "HSE06-D3(BJ) single point of a molecule in our DFT code, with a search for lower electronic states, 2 runs (5 atoms): 11 s each on one H200.", "ωB97M-V single point of a molecule in our DFT code, with a search for lower electronic states (5 atoms): 17 s on one H100.", "ωB97M-V single point of a molecule in our DFT code, with a search for lower electronic states (5 atoms): 17 s on one H200.", "r²SCAN+rVV10 single point of the bulk crystal in our DFT code, with a search for lower electronic states (4 atoms): 5 s on 16 vCPUs (AMD EPYC).", "rev-vdW-DF2 single point of the bulk crystal in our DFT code, with a search for lower electronic states (4 atoms): 4 s on 16 vCPUs (AMD EPYC).", "RPBE single point of the bulk crystal in our DFT code, with a search for lower electronic states (4 atoms): 5 s on 16 vCPUs (AMD EPYC).", "HSE06-D3(BJ) single point of the bulk crystal in our DFT code, with a search for lower electronic states (4 atoms): 13 s on one H200.", "ωB97M-V single point of the bulk crystal in our DFT code, with a search for lower electronic states (4 atoms): 16 s on one H200."]}